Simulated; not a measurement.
{"formula": "Li4Ni3Co3O12", "space_group": "P-1", "property": "magnetic ground state among collinear orders", "method": {"name": "r²SCAN+U (U = 2.4 eV on Ni and 2.3 eV on Co)", "program": "dft", "known_error": "On oxides and halides with a U in our tests, it told rightly whether a magnet has a net moment or is an antiferromagnet in 158 of 184, missed measured ordered moments by 0.3 μB on average, and gave an order to 10 of 11 that really have none. Its competing phases and elements may have used any of our builds. Put on one zero, their energies agreed within 0.13 meV per atom in nine of ten, but about one magnetic run in fifty ended in another state."}, "notes": ["The moments are spins alone, and a site's is that within a sphere whose radius is about 0.4 of its atom's shortest bond.", "A label such as Ni1 counts that element's sites, in the structure's order.", "In our tests on oxides, the gap in r²SCAN with a U missed measured ones by 0.5 eV on average, and was about as often too wide as too narrow."], "caution": "Some of these results are doubtful; see the notes after them.", "values": {"magnetic_order": "antiferromagnetic", "kind_of_order_is_decided_in_this_method": true, "net_moment_μB_per_formula_unit": 0.0, "site_moments_μB": {"Ni1": [0.96, -0.96], "Ni2": [0.99, -0.99], "Co1": [0.03, -0.03], "Co2": [0.9, -0.9], "O1": [0.13, -0.13], "O2": [0.08, -0.08], "O3": [0.08, -0.08], "O4": [0.11, -0.11], "O5": [0.12, -0.12], "O6": [0.06, -0.06]}, "list_of_orders": [{"order": "the ground state's order (spins opposed in all of the Co2–Ni2 pairs at 2.77 Å, all of the Ni1–Ni2 pairs at 2.84 Å, all of the Ni2–Ni2 pairs at 2.84 Å, none of the Co2–Ni2 pairs at 4.96 Å and all at 4.99 Å)", "energy_meV_per_magnetic_atom": -34}, {"order": "spins opposed in all of the Co2–Ni2 pairs at 2.77 Å, all of the Ni1–Ni2 pairs at 2.84 Å, all of the Ni2–Ni2 pairs at 2.84 Å, all of the Co2–Ni2 pairs at 4.96 Å and all at 4.99 Å", "energy_meV_per_magnetic_atom": -33}, {"order": "spins opposed in all of the Co2–Ni2 pairs at 2.77 Å, none of the Ni1–Ni2 pairs at 2.84 Å, none of the Ni2–Ni2 pairs at 2.84 Å, all of the Co2–Ni2 pairs at 4.96 Å and all at 4.99 Å", "energy_meV_per_magnetic_atom": -31}, {"order": "parallel spins", "energy_meV_per_magnetic_atom": 0}]}, "structure": {"cell": {"a": 5.544, "b": 5.762, "c": 6.54, "alpha": 103.65, "beta": 102.31, "gamma": 91.08}, "sites": [["Li", "1a", 0, 0, 0], ["Li", "1d", 0.5, 0, 0], ["Li", "2i", 0.187, 0.6549, 0.6586], ["Ni", "1c", 0, 0.5, 0], ["Ni", "2i", 0.3351, 0.8303, 0.3346], ["Co", "1e", 0.5, 0.5, 0], ["Co", "2i", 0.166, 0.1692, 0.6647], ["O", "2i", 0.0772, 0.6151, 0.336], ["O", "2i", 0.085, 0.0589, 0.3544], ["O", "2i", 0.237, 0.2629, 0.9686], ["O", "2i", 0.2487, 0.7244, 0.001], ["O", "2i", 0.4095, 0.9519, 0.6657], ["O", "2i", 0.4197, 0.3959, 0.6948]], "relaxed_in": "r²SCAN+U (U = 2.4 eV on Ni and 2.3 eV on Co)", "starting_structure": "a calculated one from the Materials Project"}, "ground_state": {"method": "r²SCAN+U", "program": "dft", "energy_above_hull_meV_per_atom": 63}, "notes_on_the_results": {"notes": ["By their coarse meshes of k-points, the list's energies can be several meV off.", "Another structure of this formula, one from the Materials Project in space group P-1 too, with much the same sites, lies 12 meV per atom below the crystal.", "Spins are opposed in all of the Co2–Ni2 pairs at 2.77 Å and in all of the Co2–Co2 pairs at 2.83 Å.", "This is the lowest state found from 45 collinear starts. The list's distances and energies, per magnetic atom, are from rougher runs with fewer k-points, on the structure relaxed from parallel spins. With the two compared states relaxed and with the full k-points, this state lies 40 meV per magnetic atom below parallel spins. The list leaves out further states, from −31 up. The atoms that count as magnetic here are all of the Ni and 2/3 of the Co.", "The electrons with a U may settle in several states, and this is the lowest that a search found in this cell. A run that starts from free atoms' orbitals, with high parallel spins, ends instead in a metal with moments of 2.9 μB. Before DFT's relaxation, which may have begun from a structure that a learned potential had relaxed, that lies 132 meV per atom above the lowest state that a search of the orbitals finds."]}}